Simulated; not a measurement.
{"formula": "Mg7Si4O14(OH)2", "space_group": "C2", "property": "relaxed structure and ground state", "method": {"name": "r²SCANh", "program": "dft", "in_general": "The crystal is relaxed with density functional theory in a plane-wave PAW code, using r²SCANh, a hybrid of r²SCAN with a tenth of exact exchange, with spin. DFT starts from a learned potential's guess (PET-MAD or PET-OMat) where that lies near the starting structure, and from the starting structure too where the guess goes far. A few collinear magnetic orders are tried wherever a moment survives, and the relaxation keeps the starting symmetry unless such an order lowers it. All this is at 0 K, for perfectly ordered crystals, without zero-point energy, spin–orbit coupling, a Hubbard U or long-range dispersion forces. Here r²SCAN relaxes each crystal first and searches its magnetic orders. r²SCANh then relaxes it again on a coarser k-mesh, and its energy is corrected to the usual mesh by the change that r²SCAN shows between the two. That leaves an error of about 2 meV per atom in an insulator, and up to 20 in a metal. Where both functionals give a crystal no moments and a gap of over 0.15 eV, and r²SCAN shows that the coarser mesh displaces its structure, that is corrected in the same way.", "caveats": ["Real hydrous wadsleyite has its Mg vacancies mostly on one site, at random, with H on the O beside them. This is an ordered model of it."]}, "structure": {"cell": {"a": 10.163, "b": 11.568, "c": 5.654, "beta": 126.38}, "sites": [["Mg", "2a", 0, 0, 0], ["Mg", "2a", 0, 0.269, 0], ["Mg", "2b", 0, -0.0079, 0.5], ["Mg", "4c", 0.2212, 0.6343, 0.9799], ["Mg", "4c", 0.2282, 0.3785, -0.0498], ["H", "4c", 0.0665, 0.1691, 0.4103], ["Si", "4c", 0.137, 0.5054, 0.3819], ["Si", "4c", 0.134, 0.7611, 0.3885], ["O", "4c", 0.0106, 0.4004, 0.2513], ["O", "4c", 0.0044, 0.869, 0.2533], ["O", "4c", 0.0184, 0.1287, 0.7683], ["O", "4c", 0.0346, 0.6329, 0.2873], ["O", "4c", 0.2489, 0.5072, 0.2596], ["O", "4c", 0.251, 0.5089, 0.743], ["O", "4c", 0.241, 0.7545, 0.2635], ["O", "4c", 0.2475, 0.7599, 0.7488]], "relaxed_in": "r²SCANh", "starting_structure": "a guess, made by putting two H in place of one Mg in eight in wadsleyite from the Crystallography Open Database", "before_relaxation": {"space_group": "C2", "cell": {"a": 10.033, "b": 11.438, "c": 5.7, "beta": 124.62}, "sites": [["Mg", "2a", 0, 0, 0], ["Mg", "2a", 0, 0.245, 0], ["Mg", "2b", 0, 0, 0.5], ["Mg", "4c", 0.2203, 0.6225, 0.9703], ["Mg", "4c", 0.25, 0.3725, 0], ["H", "4c", 0.0591, 0.1629, 0.3849], ["Si", "4c", 0.1331, 0.4923, 0.3831], ["Si", "4c", 0.1331, 0.7527, 0.3831], ["O", "4c", 0.0054, 0.3827, 0.2554], ["O", "4c", 0.0054, 0.8623, 0.2554], ["O", "4c", 0.0331, 0.1225, 0.7831], ["O", "4c", 0.0331, 0.6225, 0.2831], ["O", "4c", 0.2425, 0.4951, 0.2538], ["O", "4c", 0.2425, 0.4951, 0.7312], ["O", "4c", 0.2425, 0.7499, 0.2538], ["O", "4c", 0.2425, 0.7499, 0.7312]]}}, "values": {"volume_Å3_per_atom": 9.23, "density_g_per_cm3": 3.35, "formation_energy_eV_per_atom": -2.863, "band_gap_eV": 6.35, "least_direct_gap_eV": 6.35, "magnetic_order": "none"}, "notes_on_the_results": {"notes": ["Relaxed Mg₇Si₄O₁₄(OH)₂: space group C2, 29 atoms in the primitive cell, 9.23 Å³ per atom, 3.35 g/cm³", "Neighbours: Mg1 and Mg3 have 6 O at 2.01 to 2.12 Å [MgO₆ octahedron, angles 83 to 97°]. Mg2, Mg4 and Mg5 have 6 O at 1.99 to 2.26 Å [MgO₆ octahedron, uneven bonds, angles 79 to 108°]. H has 1 O at 0.97 Å, and faces 1 O at 1.98 Å (O–H···O 169°). Si1 and Si2 have 4 O at 1.60 to 1.70 Å [SiO₄ tetrahedron, angles 103 to 113°]. O1 and O7 have 1 Si at 1.60 to 1.61 Å and 2 Mg at 1.99 to 2.04 Å. O2, O5, O6 and O8 have 1 Si at 1.64 to 1.65 Å and 3 Mg at 2.01 to 2.26 Å. O3 has 1 H at 0.97 Å and 4 Mg at 2.06 to 2.16 Å. O4 has 2 Si at 1.69 and 1.70 Å (122° apart) and 1 Mg at 2.09 Å. The shortest Mg–Mg distance is 2.80 Å, Si–Si 2.96 Å and Mg–Si 3.13 Å.", "DFT ends in this structure both from the starting structure and from a learned potential's guess. Those two relaxations were in r²SCAN, from whose result r²SCANh went on.", "Formation energy: −2.863 eV per atom, from hcp Mg (space group P6_3/mmc), H₂ molecules, Si (space group Fd-3m) and O₂ molecules.", "Magnetism: no moments.", "r²SCAN had relaxed the crystal to 9.30 Å³ per atom.", "Band gap (r²SCANh): 6.35 eV, direct, at Γ. On this structure r²SCAN's gap is 5.43 eV, and direct."]}, "run_times": {"this_calculation": ["The learned potential PET-MAD, first guess at the structure, which DFT may not use (29 atoms): 25 s on 4 vCPUs (AMD EPYC).", "r²SCAN single point, 4 runs (29 atoms): from 9 s (36 k-points, spin-polarised) to 24 s (168 k-points) on 16 vCPUs, summing to 73 s.", "r²SCAN single point (29 atoms, 12 k-points): 11 s on 4 vCPUs (Intel Xeon).", "r²SCAN relaxation, 2 runs (29 atoms): 8 s (36 k-points, 4 steps) and 11 s (24 k-points, 6 steps) on 16 vCPUs (AMD EPYC).", "r²SCANh relaxation (29 atoms, 12 k-points, 5 steps): 54 s on 16 vCPUs (AMD EPYC).", "r²SCAN single point with band energies, 2 runs (29 atoms, 36 k-points): 8 s (bands at 23 k-points) and 42 s (bands at 65 k-points) on 16 vCPUs.", "r²SCANh single point with band energies (29 atoms, 24 k-points, bands at 1 k-point): 28 s on 16 vCPUs (AMD EPYC).", "Together these used 62 vCPU-minutes."]}}